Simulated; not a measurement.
{"formula": "CaAu2Sb", "space_group": "Pmmm", "property": "Mössbauer parameters", "of": {"nucleus": "197Au"}, "method": {"name": "r²SCAN", "program": "dft", "known_error": "Those of linear gold(I) were 11 to 38% too small, and those of square-planar gold(III) up to 1.9 mm/s off, most of all where the measured one is near zero."}, "notes": ["Spin–orbit coupling is left out, which can move the gradients at and beside Au and Sb. In our tests it moved some heavy elements' by next to nothing, and Bi's in Bi₂Se₃ by over half.", "The line was fitted to shifts from −1.47 to +2.45 mm/s, so one outside that range may be further off."], "values": {"sites": {"Au": {"isomer_shift_mm_per_s": null, "quadrupole_splitting_mm_per_s": 3.89, "Vzz_1e21_V_per_m2": 35.9, "asymmetry": 0.37, "Vzz_axis": "along a"}}}, "structure": {"cell": {"a": 3.467, "b": 4.711, "c": 5.707}, "sites": [["Ca", "1a", 0, 0, 0], ["Au", "2t", 0.5, 0.5, 0.2358], ["Sb", "1d", 0.5, 0, 0.5]], "relaxed_in": "r²SCAN", "starting_structure": "a calculated one from the Alexandria database"}, "ground_state": {"method": "r²SCAN", "program": "dft", "energy_above_hull_meV_per_atom": 95, "magnetic_order": "none"}, "notes_on_the_results": {"notes": ["The parameters are for atoms at rest. Velocities are for the γ ray of 77.3 keV. The splitting has the sign of eQVzz, for the ground level's tabulated quadrupole moment Q of +547 mb (Stone, IAEA, INDC(NDS)-0833, 2021).", "At Au the isomer shift comes out as +3.18 mm/s.", "By Löwdin's projections in the DFT code, Au's d orbitals hold 9.72 electrons, and dxy + dx²−y² − (dxz + dyz)/2 − dz² is −0.07, with z along the axis of Vzz. These counts move charge from anions to cations, so they compare only between sites with like neighbours, and to about 0.03 electron. A positive imbalance makes Vzz more positive, but uneven p orbitals, which aren't counted, often outweigh it.", "The isomer shift is against a source in Pt, from the density at the nucleus by a straight line that is fitted to the measured shifts of 12 sites. It misses those by nearly a fifth of their range, so the shift isn't given as a value."]}, "run_times": {"this_property": ["r²SCAN single point with electric field gradients (4 atoms, 10,472 k-points): 1.9 min on 4 vCPUs (Intel Xeon).", "r²SCAN single point with electric field gradients on a coarser k-mesh as a check (4 atoms, 4,080 k-points): 92 s on 4 vCPUs (Intel Xeon).", "r²SCAN single point (4 atoms, 2,240 k-points): 39 s on 4 vCPUs (Intel Xeon).", "Together these used 17 vCPU-minutes."]}}